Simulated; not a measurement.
{"formula": "Ce2CdN2Te2", "space_group": "P4_2/nmc", "property": "refractive index and optical absorption", "method": {"name": "r²SCAN with spin–orbit coupling, by independent particles, with the shift that would give HSE06's gap without the coupling, and without excitons, local fields or phonons", "program": "dft", "known_error": "In our tests it missed 15 measured gaps of compounds of Tl, Pb or Bi by 0.4 eV on average, mostly too low, and eight refractive indices were 4% too high."}, "notes": ["Each transition is smeared by 0.1 eV, which limits how well an onset is placed.", "The remaining notes are on the crystal's structure and ground state.", "With spin–orbit coupling a gap in r²SCAN is usually too narrow, so it needn't be nearer the real one than the gap without."], "caution": "Some of these results are doubtful; see the notes after them.", "values": {"refractive_index_at_long_wavelengths": 3.35, "electronic_permittivity": 11.2, "refractive_index_at_589_nm": 3.79, "refractive_index_at_589_nm_by_polarisation": {"across c": 3.76, "along c": 3.84}, "birefringence_at_long_wavelengths": 0.151, "birefringence_at_589_nm": 0.073, "abbe_number": null, "onset_of_direct_absorption_at_1_per_μm_eV": 1.12, "onset_above_band_gap_eV": 0.06, "onset_of_direct_absorption_at_10_per_μm_eV": 1.57, "direct_absorption_at_589_nm_per_μm": 20, "efficiency_of_an_ideal_solar_cell_0.5_μm_thick_by_direct_absorption_percent": 30.5}, "structure": {"origin_choice": 2, "cell": {"a": 4.075, "c": 19.895}, "sites": [["Ce", "4d", 0.25, 0.25, 0.0542], ["Cd", "2a", 0.75, 0.25, 0.75], ["N", "4c", 0.75, 0.25, 0.5006], ["Te", "4d", 0.25, 0.25, 0.3481]], "relaxed_in": "r²SCAN", "starting_structure": "a calculated one, made by putting other elements into a structure from the Materials Project or the Crystallography Open Database and relaxing it with the learned potential PET-OMat"}, "ground_state": {"method": "r²SCAN", "program": "dft", "energy_above_hull_meV_per_atom": 45, "magnetic_order": "none"}, "notes_on_the_results": {"notes": ["Every transition is moved up by 0.64 eV, which without the coupling would make the least direct gap 1.31 eV, as in HSE06. The coupling narrows r²SCAN's least direct gap by 0.25 eV, to 0.42 eV, which the shift makes 1.06 eV. It narrows r²SCAN's band gap by 0.25 eV, and the same change turns the 1.31 eV in HSE06 into 1.06 eV.", "Some polarisation reaches 1 per μm at 1.08 eV, and at 1.26 eV all of them do, a spread of 0.17 eV. By axis, it is first reached at 1.08 eV across c and 1.26 eV along c.", "Up to 8 eV, the mean ε₂, smoothed by 0.1 eV, has peaks of 13 at 2.7 eV, 9.2 at 4.9 eV and 9.1 at 6.2 eV.", "Light of 589 nm lies above the direct gap, so the index there is the real part of a complex one, which we haven't tested and which can change fast with the wavelength. The mean index doesn't rise from 656 nm to 486, where it is 3.76 and 3.76, so it has no Abbe number.", "Sunlight (AM1.5G) offers 45.3 mA/cm² above the band gap of 1.06 eV, of which a film 500 nm thick on a mirror, with no reflection at its front, absorbs 43.2. With only the radiative loss of a perfect absorber with that gap, a film's efficiency would be 30.5%. That is as uncertain as the absorption near the edge.", "Without the coupling, by the same functional and shift, absorption would reach 1 per μm at 1.33 eV, which is 0.02 eV above its band gap of 1.31 eV; the spread between polarisations would be 0.23 eV; at 589 nm the absorption would be 17 per μm and the index 3.92; a film's efficiency would be 32.5%.", "The shift exceeds the unshifted direct gap with the coupling, so the strength of the absorption near the edge is uncertain. r²SCAN misplaces the f levels of Ce, so the transitions from or to them are unreliable.", "The remaining notes are on the crystal's structure and ground state.", "Without spin–orbit coupling, a narrow gap in r²SCAN of a compound of Sb, Te, Hg or Tl can be too wide as well as too narrow."]}, "run_times": {"this_property": ["r²SCAN single point (14 atoms, 32 k-points): 9 s on 4 vCPUs (Intel Xeon).", "HSE06 single point with band energies (14 atoms, 50 k-points, bands at 4 k-points): 3.6 min on 16 vCPUs (Intel Xeon).", "r²SCAN+SOC single point with band energies (14 atoms, 50 k-points, with a search for the band edges over many further k-points): 37 s on 16 vCPUs (Intel Xeon).", "r²SCAN+SOC single point with independent-particle optics (14 atoms, 100 k-points, 2,700-point k-mesh for the optics, 220 empty bands): 70 min on 32 vCPUs (Intel Xeon).", "r²SCAN single point with independent-particle optics (14 atoms, 100 k-points, 2,700-point k-mesh for the optics, 196 bands): 2.7 min on 16 vCPUs (Intel Xeon).", "r²SCAN single point with independent-particle optics (14 atoms, 98 k-points, 196 bands, k·p interpolation between the k-points): 1.8 min on 4 vCPUs (Intel Xeon).", "Together these used 39 vCPU-hours."]}}